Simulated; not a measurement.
{"formula": "CaMg11Al", "space_group": "C2/m", "property": "orbital make-up of the electronic states", "method": {"name": "r²SCAN, with Löwdin's projections of the states", "program": "our DFT code", "known_error": "In our tests on 61 crystals, our DFT code and VASP agreed within 0.05 eV on a centre and 1 point on a share nine times in ten, but another choice of orbitals often changes a share by 10 to 60% of itself, and typically moves a centre by 0.1 eV, or by 0.3 for an early metal's d and 0.7 for a metal's p."}, "notes": ["Our DFT code projects the states on free atoms' orbitals, made orthogonal by Löwdin's method, and our own script averages over energy, so counts and shares are approximate.", "A shell's centre is the mean energy of the middle 80% of its filled states, over all its element's atoms, and its marks are the means around their 10% and 90% points. Its count includes its share of the bonds, so a formally empty shell has one too.", "Energies are from the Fermi level, and states are counted down to −17 eV. A shell may have gaps between its marks, so its centre is a mean and needn't be a level. Weight in a distant band can pull a mark far out, and the centre too.", "Densities of states are of both spins, and are converged to about 5%, except beside narrow peaks and in dips. Those at the Fermi level are averaged over about 0.1 eV, so beside a steep edge they take in its tail.", "The empty d shell of Ca is projected on for the shares, and not for the counts.", "The d shell of Ca is wide enough to take in part of the neighbours' states, so its weight at the Fermi level can be too high."], "caution": "Some of these results are doubtful; see the notes after them.", "values": {"filled_shells": {"Al 3p": {"electrons_per_atom": 3.8, "centre_eV": -2.52, "lower_mark_eV": -4.8, "upper_mark_eV": -0.7}}, "states_at_the_fermi_level_per_eV_per_atom": 0.39, "mean_states_per_eV_per_atom_in_ranges_from_the_fermi_level": {"−1.5 to 0 eV": 0.42, "−0.3 to 0 eV": 0.4, "0 to 0.3 eV": 0.36, "0 to 1.5 eV": 0.42}, "shares_at_the_fermi_level_percent": {"Ca 3d": 14, "Al 3p": 8, "the rest": 78}, "states_at_the_fermi_level_per_eV_per_atom_of_its_element": {"Ca 3d": 0.7, "Al 3p": 0.42}}, "structure": {"cell": {"a": 5.819, "b": 14.532, "c": 7.763, "beta": 111.2}, "sites": [["Ca", "2a", 0, 0, 0], ["Mg", "2c", 0, 0, 0.5], ["Mg", "4e", 0.25, 0.25, 0], ["Mg", "8j", 0.1045, 0.394, 0.2181], ["Mg", "8j", 0.1779, 0.1744, 0.3564], ["Al", "2d", 0, 0.5, 0.5]], "relaxed_in": "r²SCAN", "starting_structure": "a calculated one from the Alexandria database"}, "ground_state": {"method": "r²SCAN", "program": "our DFT code", "energy_above_hull_meV_per_atom": 29, "magnetic_order": "none"}, "notes_on_the_results": {"notes": ["Within 1.5 eV of the Fermi level the density of states, per eV and atom and averaged over about 0.1 eV, is highest (0.57) at the upper end of that range. Within 1.5 eV of the Fermi level it is lowest (0.35) at +0.20 eV.", "The rest of the states lies in shells that aren't named, such as most elements' outer s, or in no orbital, as between the atoms. At the Fermi level it is so large that the named shells are a poor description. Most metals' empty p shells aren't projected on, so their neighbours' counts and shares take in part of that weight."]}, "run_times": {"this_property": ["Our DFT code, r²SCAN single point with density of states, 2 runs (13 atoms, 245 k-points, 1,521-point k-mesh for the density of states): 53 to 61 s each on 16 vCPUs (AMD EPYC).", "Of these, the runs added for the analysis of the shells (methods run: r²SCAN) used 16 vCPU-minutes.", "Of these, the runs added for the analysis of the Fermi level (methods run: r²SCAN) used 14 vCPU-minutes.", "A calculation may also rest on runs that weren't added for it."]}}